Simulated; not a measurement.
{"formula": "Ag2CdGeTe2Se2", "space_group": "C2", "property": "Pockels effect", "method": {"name": "r²SCAN perturbation theory for χ⁽²⁾, the Raman tensors and the Born charges, and r²SCAN+rVV10 finite displacements for the vibrations at Γ, in a clamped cell at 0 K and at low optical frequency", "program": "The DFT code, with our own scripts for combining those by Veithen, Gonze and Ghosez's formula", "known_error": "The error of these figures isn't known, since our tests against measurement counted no such run."}, "notes": ["If spin–orbit coupling, which this response leaves out, makes the real gap narrower than r²SCAN's is without it, the electrons' response is probably larger, and if it closes or inverts the gap these values don't hold.", "The remaining notes are on the crystal's structure and ground state.", "The ground state's two gaps alone don't show whether spin–orbit coupling has inverted the bands.", "r²SCAN+rVV10 puts Cu's and Ag's filled d levels too high, so such a compound's gap is typically 0.6 to 1.1 eV too narrow, and can close.", "With spin–orbit coupling a gap in r²SCAN+rVV10 is usually too narrow, unless the bands are inverted, so it needn't be nearer the real one than the gap without."], "caution": "Some of these results are doubtful; see the notes after them.", "values": {"largest_r_pm_per_V": null, "largest_n3r_pm_per_V": null, "largest_n3r_over_the_permittivity_along_the_field_pm_per_V": null}, "structure": {"cell": {"a": 13.625, "b": 6.096, "c": 6.067, "beta": 115.02}, "sites": [["Ag", "4c", 0.2481, 0, 0.2837], ["Cd", "2a", 0, 0.5347, 0], ["Ge", "2b", 0, 0.0522, 0.5], ["Te", "4c", 0.1307, 0.7986, 0.8459], ["Se", "4c", 0.114, 0.2608, 0.3693]], "relaxed_in": "r²SCAN+rVV10", "starting_structure": "a calculated one from the Open Quantum Materials Database"}, "ground_state": {"method": "r²SCAN+rVV10", "program": "dft", "energy_above_hull_meV_per_atom": 34, "magnetic_order": "none"}, "notes_on_the_results": {"notes": ["This run failed a check, so its figures are only in these notes, as calculated, and aren't given as values. In r²SCAN+rVV10 the least direct gap is only 0.33 eV, under our limit of 0.7 eV, below which a response of third order depends strongly on the gap, and may not be converged.", "The electrons' response keeps r²SCAN's own gap, which is about 0.3 eV on its k-mesh, though a mesh can miss the band edges. The cell is clamped, as above its acoustic resonances, so the part that a piezoelectric strain adds is left out.", "r in pm/V, with its electrons' and its ions' parts in brackets, and x along a, y along b and z normal to both: r₄₃ = +14.6 (+13.9, +0.74), r₃₂ = +12.9 (+13.1, −0.22), r₄₁ = +8.24 (+5.98, +2.26), r₅₂ = +6.49 (+5.04, +1.46), r₂₂ = +5.30 (+6.57, −1.26), r₆₃ = +4.96 (+5.42, −0.46), and the other independent entries are smaller.", "The largest coefficient for any polarisation of the light and direction of the field is 20.9 pm/V, for light polarised at θ = 44° from z and φ = 66° from x, and a field at θ = 44° from z and φ = 54° from x. The clamped permittivity along that field is 13.5.", "Of that coefficient, taken as positive, the electrons give +19.9 pm/V and the ions +0.98. The ions' largest parts come from the vibrations at 163 cm⁻¹ (+0.93 pm/V, with its kinetic energy 47% on Se and 39% on Te), 25 cm⁻¹ (+0.70 pm/V, with 33% on Ag, 28% on Cd, 25% on Te and 11% on Se) and 168 cm⁻¹ (−0.69 pm/V, with 80% on Se).", "The electrons' refractive index n at low frequency is 3.131 for light polarised at θ = 48° from z and φ = 180° from x; 3.200 along b; 3.340 at θ = 42° from z and φ = 0° from x (x lies along a, and z is normal to a and b). A field E changes the refractive index n by −n³rE/2.", "The product n³r reaches 732 pm/V, for about the same light and field as r.", "The ratio of n³r to the clamped permittivity along the field reaches 54.0 pm/V, for about the same light and field as r."]}, "run_times": {"this_property": ["r²SCAN DFPT Raman tensors and χ⁽²⁾ with their ground state (8 atoms, 4×4×4 k-mesh, 7×7×7 k-mesh for the density and further k-points of its own for the field's response): 42 min on 16 vCPUs (AMD EPYC).", "r²SCAN+rVV10 finite-difference Γ-point phonons with their ground state (8 atoms, 180 k-points): 2.5 min on 16 vCPUs (AMD EPYC).", "r²SCAN DFPT permittivity and Born charges with their ground state (8 atoms, 180 k-points, further k-points of its own for the field's response): 3.5 min on 16 vCPUs (AMD EPYC).", "Together these used 13 vCPU-hours."]}}